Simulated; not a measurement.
{"formula": "La2MnGe4", "space_group": "Amm2", "property": "altermagnetism and spin splitting", "method": {"name": "r²SCAN", "program": "dft", "known_error": "Its classing of a given order agreed with a second analysis for all 137 antiferromagnets in our tests, so it is as sure as the calculated order and structure."}, "notes": ["The remaining notes are on the crystal's structure and ground state.", "r²SCAN can give a metal moments that are too large, or that the real one lacks, and can choose the wrong order."], "caution": "The crystal's structure or ground state is in some doubt; see the notes after the results.", "structure": {"cell": {"a": 4.2, "b": 4.406, "c": 17.355}, "sites": [["La", "2a", 0, 0, 0], ["La", "2b", 0.5, 0, 0.2123], ["Mn", "2a", 0, 0, 0.7942], ["Ge", "2a", 0, 0, 0.3638], ["Ge", "2a", 0, 0, 0.6492], ["Ge", "2b", 0.5, 0, 0.5632], ["Ge", "2b", 0.5, 0, 0.8668]], "relaxed_in": "r²SCAN", "starting_structure": "a calculated one, made by putting other elements into a structure from the Materials Project or the Crystallography Open Database and relaxing it with the learned potential PET-OMat"}, "values": {"is_altermagnet": false, "largest_spin_moment_within_a_sphere_μB": 3.46}, "ground_state": {"method": "r²SCAN", "program": "dft", "energy_above_hull_meV_per_atom": 48, "magnetic_order": "antiferromagnetic"}, "notes_on_the_results": {"notes": ["In the calculated order, spins are parallel out to 4.20 Å, and opposed in all of the Mn–Mn pairs at 4.41 Å and in all at 6.09 Å. The real crystal's pattern can be another.", "It isn't an altermagnet, since a translation takes one spin's atoms to the other's, which makes the two spins' bands the same at every k-point. None of the orders that were searched is one.", "The remaining notes are on the crystal's structure and ground state.", "In its magnetic order, a distortion shifts atoms by up to 0.04 Å, which is averaged out in the structure that is given."]}}